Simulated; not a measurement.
{"formula": "CaHfCu2", "space_group": "P4/mmm", "property": "optical response and colour of a metal", "method": {"name": "r²SCAN", "program": "dft", "known_error": "In our tests on 21 metals, its reflectance near 633 nm missed the measured one by 4 percentage points in the median, but by 19 to 28 in copper, TiN and AuAl₂, and in an earlier test by 38 in VN."}, "notes": ["The spectrum is that of independent particles, without local fields or spin–orbit coupling. The free electrons' damping isn't calculated, but taken as 0.1 eV. The transitions between bands are smeared by 0.1 eV, and their lifetimes, which would smooth peaks and dips, are left out.", "A reflectance is a flat surface's at normal incidence, and the colour is that of its mirror reflection in daylight. They and ε are means over polarisations. The film is free-standing and has that mean ε, and the sunlight is AM1.5G. The sphere is far smaller than the wavelength, and a value for a range is a mean over photon energy. The dip is the lowest clear local minimum from 390 to 750 nm, and its place is only rough.", "r²SCAN puts the filled d bands of Cu too high, so any transitions from them begin too low, in a true metal by some tenths of an eV.", "The lowest plasmon is taken as the first energy at which ε₁ rises through zero with an ε₂ under 2, or under 5 if that zero is sharp. The strongest peak of energy loss can lie far higher. Over 8 eV ε₁ often grazes zero, so the plasmon can be many eV wide, and another zero could have counted. Its energy hasn't been tested against measurement."], "values": {"unscreened_plasma_energy_of_free_electrons_eV": 4.24, "least_unscreened_plasma_energy_over_polarisations_eV": 2.41, "polarisation_of_plasmon_and_onset": "across c", "lowest_plasmon_eV": 12.53, "interband_onset_eV": null, "reflectance_percent": {"450 nm": 35, "550 nm": 53, "633 nm": 48, "650 nm": 48}, "permittivity_at_633_nm": {"ε1": -0.54, "ε2": 13}, "dip_in_reflectance": {"wavelength_nm": 430, "reflectance_percent": 33}, "interband_ε2": {"0.5 eV": 64, "0.75 eV": 28, "1 eV": 21, "1.25 eV": 14, "1.5 eV": 10, "2 eV": 13, "3 eV": 7.9, "5 eV": 8.3}, "plasmonic_quality_−ε1/ε2_at_633_nm": 0.04, "colour_CIELAB": {"L*": 76, "a*": -7, "b*": 16, "C*": 17}, "sunlight_absorbed_by_an_opaque_piece_percent": 44, "daylight_through_a_10_nm_film_percent": 37, "width_of_hyperbolic_range_eV": 0.0, "absorption_of_a_small_sphere_in_water_um2_per_um3": {"400 to 700 nm": 25, "700 to 1350 nm": 8.4}, "mean_interband_ε2_from_800_to_2500_nm": 24}, "structure": {"cell": {"a": 3.341, "c": 6.876}, "sites": [["Ca", "1a", 0, 0, 0], ["Hf", "1b", 0, 0, 0.5], ["Cu", "2h", 0.5, 0.5, 0.304]], "relaxed_in": "r²SCAN", "starting_structure": "a calculated one from the Alexandria database"}, "ground_state": {"method": "r²SCAN", "program": "dft", "energy_above_hull_meV_per_atom": 82, "magnetic_order": "none"}, "notes_on_the_results": {"notes": ["The free electrons' plasma energy is 4.24 eV (4.9 across c and 2.4 along c). The plasmon is given for light polarised across c, where the crystal conducts best. That polarisation's ε₁ first rises through zero at 2.80 eV, but with an ε₂ of 7.0 that is too damped to count as a plasmon. The lowest zero that is sharp, or has little loss, is the plasmon at 12.53 eV.", "Up to 8 eV, the mean ε₂ of the transitions between bands has local peaks of 14 at 2.0 eV and 8.7 at 4.9 eV. For light polarised across c, the ε₂ of the transitions between bands is already over 1 at 0.3 eV, the lowest energy that is looked at, so no onset is given. A clear window, in which it stays under 1 just above the plasmon, is looked for only where the plasmon lies under 5 eV.", "At 633 nm, by axis, ε is −1.3 + 12i across c and 1.0 + 16i along c.", "Between 0.5 and 5 eV, a small sphere of it in water absorbs with its most prominent peak at 2.54 eV, where its cross-section for each volume is 34 μm² per μm³ and ε is −1.9 + 7.3i for the polarisation that absorbs most. By 5 eV that cross-section has risen further, to 57. The sphere's plasmon needs ε₁ near −3.5 and a small ε₂.", "From 1.34 eV to 2.06 eV, ε₁ is negative for one polarisation and positive for another, and that is the widest of several such stretches. But to count as hyperbolic it has to be larger in size than ε₂ in both, and no such range is 0.05 eV wide. Within that stretch it comes nearest at 1.52 eV, where ε is −8.1 + 10i across c and 6.6 + 12i along c."]}, "run_times": {"this_property": ["r²SCAN single point with independent-particle optics (4 atoms, 810 k-points, 405-point k-mesh for the optics, 72 bands, k·p interpolation between the k-points): 26 s on 4 vCPUs (Intel Xeon)."]}}